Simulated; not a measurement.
{"formula": "Sc5Ga2Sn", "space_group": "I4/mcm", "property": "magnetic ordering temperature, exchange couplings and magnons", "method": {"name": "r²SCAN linear response, with a classical Monte Carlo", "program": "The DFT code and UppASD 6.0.2"}, "notes": ["The spins are turned slightly, with all the electrons free to relax, and the energy is mapped on E = −Σ J e·e over pairs of unit vectors, so a positive J favours parallel spins.", "The model leaves out anisotropy, which can hold a collinear order against a small gain.", "The Curie–Weiss temperature is much rougher than an ordering temperature, and can have the wrong sign where couplings compete.", "A coupling's neighbours are the number of such pairs that an atom of its first site has, on average.", "An element's sites are numbered as they come in the structure.", "The values leave out spin–orbit coupling."], "caution": "Some of these results are doubtful; see the notes after them.", "values": {"curie_temperature_K": null, "mean_field_temperature_K": 33, "curie_weiss_temperature_K": 33, "model_keeps_the_order": false, "magnon_bandwidth_meV": null, "mean_spins_with_what_they_induce_μB": {"Sc1": 0.26, "Sc2": 0.15}, "chief_couplings": [{"pair": "Sc2–Sc2", "distance_Å": 3.3, "neighbours": 1, "J_meV": 0.84}, {"pair": "Sc2–Sc2", "distance_Å": 3.33, "neighbours": 1, "J_meV": 0.6}, {"pair": "Sc2–Sc2", "distance_Å": 3.61, "neighbours": 2, "J_meV": -0.17}, {"pair": "Sc2–Sc2", "distance_Å": 3.69, "neighbours": 1, "J_meV": 0.21}, {"pair": "Sc2–Sc2", "distance_Å": 3.9, "neighbours": 4, "J_meV": 0.16}, {"pair": "Sc2–Sc2", "distance_Å": 4.97, "neighbours": 1, "J_meV": 0.52}, {"pair": "Sc1–Sc2", "distance_Å": 3.32, "neighbours": 8, "J_meV": 0.95}, {"pair": "Sc1–Sc2", "distance_Å": 5.32, "neighbours": 8, "J_meV": 0.3}]}, "structure": {"cell": {"a": 7.346, "c": 12.839}, "sites": [["Sc", "4c", 0, 0, 0], ["Sc", "16l", 0.1604, 0.6604, 0.1437], ["Ga", "8h", 0.3674, 0.8674, 0], ["Sn", "4a", 0, 0, 0.25]], "relaxed_in": "r²SCAN", "starting_structure": "a calculated one from the Alexandria database"}, "ground_state": {"method": "r²SCAN", "program": "dft", "energy_above_hull_meV_per_atom": 0, "magnetic_order": "ferromagnetic", "kind_of_order_is_decided_in_this_method": false}, "notes_on_the_results": {"notes": ["No d or f shell in it has a moment of over 0.25 μB, so the model takes the atoms with the largest moments for its spins. Such moments needn't act as rigid spins, so its temperatures may be far off.", "In this calculation it is a metal.", "All of one atom's couplings add up to: Sc1 +14.4, Sc2 +5.55 meV. The model fades them out between 12 and 24 Å, and each sum is of the faded ones, though the chief couplings are given whole. Couplings that aren't listed change these sums markedly.", "Cooled in UppASD, the model ends in a spiral with a period of about 51 Å, 0.01 meV per spin below this order. That gain is 0.3% of the cooled state's energy. In that state the Sc2–Sc2 pairs at 3.30 Å that are parallel in this order have a mean cosine of +0.66, and the Sc2–Sc2 pairs at 5.87 Å that are parallel in this order have a mean cosine of +0.66.", "In a classical Monte Carlo (UppASD) the cooled state orders at 26 K, against 33 K in mean field. Since that state isn't the collinear order that was calculated, only the mean-field figure, which is nearly the same for both, is given as a value. Moments this small change their size as they turn, which the model leaves out, so the temperatures may be wrong by a factor of two or more.", "The response is on a k-mesh of 245 points, with a smearing of 0.1 eV.", "A metal's distant couplings converge slowly. In our test on 142 metals of up to 16 atoms, by the force theorem, a k-mesh 1.5 times as fine, with the couplings faded out by 36 Å, changed the mean-field temperature by a median 1%. It changed those stiffnesses and magnon speeds that we would give as values by a median 3%, and one in ten by over 14%, and it reversed the order's stability against small turns in 9 of the metals.", "The remaining notes are on the crystal's structure and ground state.", "The magnetic order is undecided, since the lowest states are too close to rank with confidence. DFT often gives a metal weak moments that the real one lacks, so this one's may not be real."]}, "run_times": {"this_property": ["r²SCAN single point (16 atoms, 75 k-points, spin-polarised, light settings): 29 s on 4 vCPUs (AMD EPYC).", "r²SCAN single point with exchange couplings (16 atoms, 245 k-points, spin-polarised): 19 min on 16 vCPUs (Intel Xeon).", "UppASD, classical Heisenberg Monte Carlo temperature scan with the model's ground state (10 spins and 8,322 couplings per cell, supercells of some thousands of spins): 9.0 min on 4 vCPUs (Intel Xeon).", "Together these used 5.7 vCPU-hours."]}}